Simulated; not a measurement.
{"material": "amorphous SiO₂/largely crystalline HfO₂ with an oxide layer of 75% P and 25% Li", "family": "dipole layers between amorphous silica and largely crystalline hafnia", "design": {"dopant": "Li", "codopant": "P", "share": 75}, "added_cations_1e14_per_cm2": {"Li": 1.81, "P": 5.44}, "method": "Learned potentials made this structure. NEP89 quenched the two films, and PET-MAD relaxed them, and then, with every mass set to 25 u, melted the middle of the stack at 5000 K, held it at 3200 K for 4.5 ps, cooled it to 1400 K in 9 ps and then to 100 K, and relaxed it. r²SCAN at 500 eV (PAW, Γ point, dipole correction) then relaxed it for up to 12 steps, towards 0.12 eV/Å. Atoms tagged 0 stayed where the potentials put them, and those tagged 2 moved as one body. The undoped stacks' and crystalline oxides' values were calculated beforehand in the DFT code, with the same PAW files. A threshold shift is the vacuum step of a blank, which is the same stack with a layer of HfO₂, less this stack's. In trials with P alone, no chain of bonds joined the silica to the hafnia in 3 of 16 cells. The shift of such a cell is that of two separate faces with the oxide between them, and not of a bonded gate stack.", "check_against_measurements": "This method missed its check: for six elements, differences between mean shifts were 0.32 V off, where 0.25 was allowed and predicting no change gives 0.44. That supports a large change's direction, and not its size. The other quantities are unchecked. No measured shift was compared for Li. No measured shift was compared for P.", "limits": "There is no silicon channel, gate metal or fixed charge, and the layer was put at the interface by hand. The potentials have no explicit long-range electrostatics. PET-MAD's energies favour large dipoles more than r²SCAN's do, so it probably exaggerates differences between layers. The slab's free faces can set its gap. The melt's height is fixed by an assumed volume for each oxide, which the added thickness mostly repeats.", "note": "This is one small glass. Its step scatters from glass to glass by 0.6 to 1.2 V, depending on the layer, so only the mean of many is a prediction. A state's shares are as the DFT code divides it among the atoms, and another division would give other shares.", "zero_of_the_shifts": "The blank only adds HfO₂ to HfO₂, which should shift nothing, yet its vacuum step lies 0.26 ± 0.05 V from that of the stack with no layer, for an unknown cause. So the zero of these shifts is unsure by about that much, and those from the blank were mostly more negative than the measured ones.", "threshold_shift_of_all_cells_V": {"mean": -0.681, "standard_error": 0.123, "cells": 127, "mean_from_the_stack_with_no_layer": -0.417}, "r2SCAN": {"vacuum_step_hafnia_less_silica_eV": 0.696, "slab_gap_eV": 3.783, "highest_filled_state_shares": {"O": 0.95, "Si": 0.0, "Hf": 0.05, "P": 0.0, "Li": 0.0}, "lowest_empty_state_shares": {"O": 0.68, "Si": 0.31, "Hf": 0.0, "P": 0.0, "Li": 0.0}, "threshold_shift_V": -1.15, "largest_force_left_eV_per_angstrom": 0.102, "dopants": {"Li": {"effective_coordination_number": 2.96, "oxygen_bond_angstrom": 1.842, "share_of_its_oxygens_on_Si": 0.0, "share_of_its_oxygens_on_Hf": 0.67}, "P": {"effective_coordination_number": 3.85, "oxygen_bond_angstrom": 1.531, "share_of_its_oxygens_on_Si": 0.3, "share_of_its_oxygens_on_Hf": 0.52}}, "Si_O_Si_bridges": 44, "oxygens_on_one_Si": 8, "O_O_bonds": 0}, "structure_from_the_learned_potentials": {"cell_angstrom": [10.5, 10.5, 30.0], "elements": "O O Si Si Si O O O Si O O Si O O Si O Si O Si Si O O O O O Si O Si O O O O Si O Si Si O O Si O O O O Si O O O O O O Si O O Si O O O O O O Si O Si O Si Si O O O Si Si O O O O O O O Hf O O Hf O Hf O Hf Hf O Hf O Hf Hf O O Hf O O O Hf O O O O O O Hf O O Hf O O Hf O O Hf O Hf O Hf O Hf Hf Hf O Hf O Hf O O O Hf O O O O O O O O O Hf O O Hf O P O O O O Li Li P O O P O O O O O O O O P P O P", "tags": "111000111001100110111010000111100000001000100111101011110011111010111000221111211121221112211211222122211221112111112111122122111212121122111112111111111111111111111111", "positions_angstrom": [[5.435, 9.414, 10.839], [1.097, 1.181, 10.415], [2.502, 4.46, 11.267], [5.177, 0.056, 6.968], [10.236, 8.836, 7.354], [8.065, 0.122, 8.667], [0.838, 3.758, 14.204], [2.427, 9.483, 10.009], [6.108, 1.708, 12.52], [1.141, 4.42, 7.747], [4.697, 5.555, 5.787], [1.507, 2.517, 13.273], [7.556, 1.95, 13.264], [2.021, 5.082, 5.383], [1.091, 3.98, 6.181], [3.726, 5.125, 12.041], [4.49, 9.696, 13.626], [6.965, 6.523, 6.931], [8.867, 9.74, 9.73], [6.181, 5.582, 9.475], [1.068, 6.486, 9.386], [5.476, 10.496, 8.531], [7.702, 6.197, 9.303], [4.266, 1.364, 6.569], [8.49, 2.088, 6.938], [3.159, 6.142, 5.913], [2.283, 10.496, 5.597], [5.274, 0.344, 10.094], [2.256, 3.04, 11.954], [2.542, 1.819, 14.258], [6.054, 4.651, 10.799], [9.384, 10.019, 6.558], [2.674, 8.983, 6.111], [4.204, 9.258, 6.688], [2.622, 1.268, 6.581], [8.585, 3.684, 6.594], [8.774, 4.814, 7.775], [2.877, 6.382, 7.5], [2.386, 0.578, 9.662], [6.706, 0.15, 6.362], [2.934, 7.616, 5.229], [1.292, 8.655, 6.942], [0.892, 9.7, 12.157], [8.154, 0.487, 7.089], [1.854, 2.555, 6.002], [7.789, 8.605, 10.031], [5.48, 7.017, 9.903], [5.387, 0.487, 13.316], [2.843, 4.576, 9.684], [9.471, 7.399, 7.161], [5.26, 4.623, 12.224], [7.084, 4.106, 6.004], [6.879, 7.614, 12.16], [0.192, 0.543, 11.604], [6.272, 1.329, 10.946], [5.241, 8.322, 13.994], [10.009, 3.853, 5.748], [5.543, 4.683, 8.151], [3.427, 9.416, 12.474], [9.938, 7.181, 11.233], [6.409, 8.125, 10.697], [7.944, 9.074, 15.94], [2.206, 9.005, 11.55], [2.164, 1.002, 8.141], [6.283, 7.147, 13.576], [2.068, 5.464, 8.564], [0.238, 1.627, 12.797], [3.825, 1.091, 10.222], [5.273, 3.079, 12.699], [8.352, 6.4, 7.793], [6.032, 5.204, 6.677], [10.206, 9.215, 8.934], [9.37, 3.206, 23.126], [1.864, 10.067, 22.508], [9.851, 1.874, 21.026], [4.788, 0.996, 20.929], [6.934, 1.684, 18.506], [3.576, 9.974, 18.978], [3.306, 8.467, 22.956], [3.351, 6.557, 18.532], [8.587, 9.774, 18.622], [4.793, 8.351, 18.359], [9.948, 8.55, 24.771], [5.948, 3.454, 22.092], [1.894, 1.472, 24.432], [3.075, 1.43, 22.77], [4.242, 5.032, 19.855], [5.944, 8.943, 20.02], [8.216, 2.822, 19.703], [4.124, 3.249, 22.922], [8.681, 1.288, 22.922], [9.504, 10.188, 20.313], [6.736, 1.968, 22.972], [6.805, 4.623, 23.667], [6.045, 10.196, 21.807], [2.769, 4.233, 18.479], [9.76, 6.9, 22.885], [7.207, 7.614, 24.697], [5.932, 6.487, 23.746], [5.62, 10.14, 17.609], [9.875, 10.042, 22.631], [1.499, 3.422, 22.633], [1.975, 8.518, 24.586], [8.193, 8.788, 21.24], [3.627, 10.042, 15.005], [0.621, 6.793, 24.346], [1.718, 6.682, 22.647], [2.242, 1.628, 20.888], [7.39, 7.31, 20.234], [0.94, 5.98, 18.69], [1.887, 4.898, 24.656], [2.483, 1.254, 16.161], [7.707, 4.024, 21.2], [3.621, 8.21, 16.662], [7.471, 0.093, 17.255], [5.58, 6.558, 19.54], [8.714, 5.11, 22.887], [0.464, 8.586, 20.526], [0.853, 3.178, 20.643], [7.292, 6.979, 14.838], [0.702, 6.602, 20.773], [3.018, 5.043, 22.947], [0.506, 3.255, 24.327], [2.412, 5.049, 20.871], [8.377, 8.41, 23.292], [9.89, 1.29, 24.614], [2.068, 10.008, 20.319], [10.281, 4.908, 21.353], [7.755, 4.372, 18.478], [7.374, 10.204, 23.29], [4.942, 1.237, 18.92], [9.911, 5.081, 24.667], [0.621, 0.294, 19.29], [5.391, 8.258, 22.509], [7.378, 6.63, 22.159], [4.832, 5.448, 21.841], [3.936, 6.634, 24.008], [4.302, 10.391, 23.194], [5.215, 3.326, 19.99], [9.151, 6.619, 19.646], [9.36, 5.297, 18.067], [3.786, 1.862, 17.421], [7.742, 0.834, 20.883], [0.682, 10.14, 24.22], [6.385, 7.563, 17.187], [2.274, 5.588, 17.924], [10.003, 4.544, 16.188], [1.748, 9.9, 16.442], [9.363, 2.464, 14.874], [9.246, 0.137, 11.027], [1.633, 6.262, 14.852], [4.804, 7.518, 20.984], [10.499, 3.342, 15.474], [1.055, 5.207, 11.519], [0.826, 2.4, 16.344], [7.75, 2.503, 14.747], [5.75, 5.65, 13.354], [2.092, 5.62, 16.458], [7.375, 1.358, 15.673], [1.994, 7.401, 11.509], [7.214, 3.834, 14.981], [10.087, 3.499, 19.027], [2.033, 8.036, 14.698], [3.092, 8.206, 20.99], [0.742, 6.633, 10.923], [2.681, 8.897, 15.714], [8.738, 6.832, 16.829], [7.591, 7.62, 16.234]]}, "structure_after_r2SCAN": {"cell_angstrom": [10.5, 10.5, 30.0], "elements": "O O Si Si Si O O O Si O O Si O O Si O Si O Si Si O O O O O Si O Si O O O O Si O Si Si O O Si O O O O Si O O O O O O Si O O Si O O O O O O Si O Si O Si Si O O O Si Si O O O O O O O Hf O O Hf O Hf O Hf Hf O Hf O Hf Hf O O Hf O O O Hf O O O O O O Hf O O Hf O O Hf O O Hf O Hf O Hf O Hf Hf Hf O Hf O Hf O O O Hf O O O O O O O O O Hf O O Hf O P O O O O Li Li P O O P O O O O O O O O P P O P", "tags": "111000111001100110111010000111100000001000100111101011110011111010111000221111211121221112211211222122211221112111112111122122111212121122111112111111111111111111111111", "positions_angstrom": [[5.386, 9.375, 10.817], [1.077, 1.158, 10.414], [2.454, 4.44, 11.279], [5.177, 0.056, 6.968], [10.236, 8.836, 7.354], [8.065, 0.122, 8.667], [0.682, 3.68, 14.23], [2.431, 9.476, 10.003], [6.072, 1.631, 12.569], [1.141, 4.42, 7.747], [4.697, 5.555, 5.787], [1.436, 2.494, 13.311], [7.504, 1.807, 13.343], [2.021, 5.082, 5.383], [1.091, 3.98, 6.181], [3.709, 5.069, 12.023], [4.421, 9.629, 13.683], [6.965, 6.523, 6.931], [8.852, 9.721, 9.733], [6.184, 5.56, 9.49], [1.051, 6.487, 9.352], [5.476, 10.496, 8.531], [7.703, 6.18, 9.299], [4.266, 1.364, 6.569], [8.49, 2.088, 6.938], [3.159, 6.142, 5.913], [2.283, 10.496, 5.597], [5.258, 0.32, 10.104], [2.156, 3.04, 11.977], [2.504, 1.82, 14.273], [6.043, 4.603, 10.786], [9.384, 10.019, 6.558], [2.674, 8.983, 6.111], [4.204, 9.258, 6.688], [2.622, 1.268, 6.581], [8.585, 3.684, 6.594], [8.774, 4.814, 7.775], [2.877, 6.382, 7.5], [2.376, 0.572, 9.668], [6.706, 0.15, 6.362], [2.934, 7.616, 5.229], [1.292, 8.655, 6.942], [0.87, 9.661, 12.128], [8.154, 0.487, 7.089], [1.854, 2.555, 6.002], [7.758, 8.598, 10.03], [5.483, 6.987, 9.917], [5.297, 0.43, 13.341], [2.811, 4.565, 9.689], [9.471, 7.399, 7.161], [5.239, 4.562, 12.211], [7.084, 4.106, 6.004], [6.848, 7.615, 12.194], [0.173, 0.515, 11.607], [6.265, 1.261, 10.988], [5.189, 8.259, 14.031], [10.009, 3.853, 5.748], [5.543, 4.683, 8.151], [3.401, 9.349, 12.49], [9.922, 7.195, 11.18], [6.389, 8.108, 10.724], [7.795, 8.89, 16.062], [2.196, 8.98, 11.54], [2.164, 1.002, 8.141], [6.242, 7.095, 13.602], [2.068, 5.464, 8.564], [0.194, 1.574, 12.81], [3.817, 1.087, 10.221], [5.26, 3.022, 12.689], [8.352, 6.4, 7.793], [6.032, 5.204, 6.677], [10.206, 9.215, 8.934], [9.159, 2.874, 23.219], [1.653, 9.735, 22.601], [9.661, 1.583, 21.095], [4.687, 0.816, 21.099], [6.767, 1.455, 18.634], [3.413, 9.763, 19.124], [3.095, 8.135, 23.049], [3.11, 6.489, 18.643], [8.342, 9.515, 18.723], [4.602, 8.15, 18.442], [9.737, 8.219, 24.864], [5.724, 3.092, 22.182], [1.684, 1.14, 24.526], [2.864, 1.099, 22.863], [4.033, 4.784, 19.897], [5.727, 8.66, 20.113], [8.081, 2.548, 19.808], [3.913, 2.917, 23.015], [8.47, 0.956, 23.015], [9.287, 9.867, 20.411], [6.547, 1.658, 23.115], [6.594, 4.291, 23.76], [5.836, 9.882, 21.929], [2.673, 4.149, 18.382], [9.55, 6.569, 22.978], [6.996, 7.282, 24.79], [5.721, 6.155, 23.839], [5.444, 9.938, 17.711], [9.664, 9.71, 22.724], [1.288, 3.091, 22.726], [1.764, 8.187, 24.679], [7.963, 8.477, 21.33], [3.536, 9.974, 15.04], [0.41, 6.461, 24.439], [1.507, 6.35, 22.74], [2.06, 1.3, 20.971], [7.178, 6.99, 20.346], [0.748, 5.761, 18.781], [1.676, 4.566, 24.748], [2.438, 1.199, 16.18], [7.472, 3.698, 21.283], [3.434, 8.136, 16.706], [7.28, -0.098, 17.369], [5.396, 6.271, 19.588], [8.503, 4.778, 22.98], [0.244, 8.263, 20.637], [0.671, 2.87, 20.75], [7.222, 6.858, 14.866], [0.481, 6.283, 20.884], [2.807, 4.711, 23.04], [0.295, 2.923, 24.42], [2.189, 4.697, 20.916], [8.166, 8.078, 23.386], [9.679, 0.958, 24.707], [1.85, 9.683, 20.412], [10.069, 4.577, 21.455], [7.601, 4.088, 18.562], [7.163, 9.872, 23.383], [4.766, 1.033, 19.072], [9.7, 4.749, 24.76], [0.407, -0.039, 19.384], [5.18, 7.926, 22.602], [7.161, 6.302, 22.247], [4.611, 5.123, 21.909], [3.725, 6.302, 24.101], [4.091, 10.059, 23.287], [4.939, 3.057, 20.01], [8.944, 6.302, 19.774], [9.183, 5.043, 18.166], [3.665, 1.69, 17.534], [7.556, 0.524, 21.003], [0.471, 9.808, 24.313], [6.141, 7.359, 17.164], [2.087, 5.514, 17.97], [9.86, 4.419, 16.233], [1.622, 9.883, 16.453], [9.288, 2.281, 14.986], [9.227, 0.114, 11.025], [1.147, 6.386, 15.063], [4.593, 7.235, 21.055], [10.399, 3.233, 15.527], [1.013, 5.209, 11.489], [0.799, 2.351, 16.38], [7.672, 2.329, 14.848], [5.739, 5.601, 13.313], [1.854, 5.665, 16.518], [7.274, 1.177, 15.747], [1.984, 7.379, 11.465], [7.129, 3.662, 15.063], [9.945, 3.254, 19.103], [1.871, 8.035, 14.705], [2.88, 7.893, 21.084], [0.724, 6.631, 10.891], [2.536, 8.848, 15.75], [8.515, 6.619, 16.958], [7.415, 7.438, 16.319]]}, "run_times": ["melt and quench of 2 cells with the learned potential PET-MAD, 64 runs (168 atoms): 2,181 to 4,657 s each on 4 vCPUs (AMD EPYC, Intel Xeon).", "r²SCAN relaxation, 128 runs (168 atoms): 106 to 568 s each on 16 vCPUs (AMD EPYC, Intel Xeon).", "HSE06 single point, 4 runs (168 atoms): 390 to 736 s each on 16 vCPUs (AMD EPYC, Intel Xeon)."]}